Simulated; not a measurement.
{"formula": "ZrCl4", "space_group": "P2/c", "property": "relaxed structure and ground state", "method": {"name": "PBE0", "program": "dft", "in_general": "The crystal is relaxed with density functional theory in a plane-wave PAW code, using PBE0, a hybrid functional with a quarter of exact exchange, with spin. DFT starts from a learned potential's guess (PET-MAD or PET-OMat) where that lies near the starting structure, and from the starting structure too where the guess goes far. A few collinear magnetic orders are tried wherever a moment survives, and the relaxation keeps the starting symmetry unless such an order lowers it. All this is at 0 K, for perfectly ordered crystals, without zero-point energy, spin–orbit coupling, a Hubbard U or long-range dispersion forces. Here r²SCAN relaxes each crystal first and searches its magnetic orders. PBE0 then relaxes it again on a coarser k-mesh, and its energy is corrected to the usual mesh by the change that r²SCAN shows between the two. In HSE06, where we tested it, that leaves an error of about 2 meV per atom in an insulator, and up to 20 in a metal. Where both functionals give a crystal no moments and a gap of over 0.15 eV, and r²SCAN shows that the coarser mesh displaces its structure, that is corrected in the same way.", "caveats": ["A structure of 1931 has it as cubic. This is the accepted monoclinic one, with chains of octahedra."]}, "caution": "Some of these results are doubtful; see the notes after them.", "values": {"volume_Å3_per_atom": 35.1, "density_g_per_cm3": 2.2, "formation_energy_eV_per_atom": -1.988, "band_gap_eV": 5.87, "least_direct_gap_eV": 5.91, "magnetic_order": "none"}, "structure": {"cell": {"a": 6.981, "b": 8.275, "c": 6.312, "beta": 105.69}, "sites": [["Zr", "2e", 0, 0.1486, 0.25], ["Cl", "4g", 0.2023, 0.0954, 0.9854], ["Cl", "4g", 0.2306, 0.3282, 0.4566]], "relaxed_in": "PBE0", "starting_structure": "a measured one from the Crystallography Open Database", "before_relaxation": {"space_group": "P2/c", "cell": {"a": 6.361, "b": 7.407, "c": 6.256, "beta": 109.3}, "sites": [["Zr", "2e", 0, 0.1641, 0.25], ["Cl", "4g", 0.2263, 0.1076, 0.9978], ["Cl", "4g", 0.2552, 0.3629, 0.4795]]}}, "measured": ["Measured at an unlisted temperature: a = 6.361 Å, b = 7.407 Å, c = 6.256 Å and β = 109.30° (Krebs, Zeitschrift für anorganische und allgemeine Chemie 378, 263, 1970; COD 1537550). The relaxed volume is 26.2% larger. In the measured cell, the relaxed fractional coordinates put the farthest atom 0.31 Å from its measured place."], "notes_on_the_results": {"notes": ["Relaxed ZrCl₄: space group P2/c, 10 atoms in the primitive cell, 35.10 Å³ per atom, 2.20 g/cm³", "Neighbours: Zr has 6 Cl (2 at 2.32, 2 at 2.50 and 2 at 2.67 Å) [ZrCl₆ octahedron, uneven bonds, angles 79 to 100°]. Cl1 has 2 Zr at 2.50 and 2.67 Å (101° apart). Cl2 has 1 Zr at 2.32 Å.", "The strongest bonds, judged by their lengths, form chains, and the shortest contact between those is Cl–Cl at 4.25 Å.", "Formation energy: −1.988 eV per atom, from hcp Zr (space group P6_3/mmc) and Cl₂ molecules.", "Magnetism: no moments.", "r²SCAN had relaxed the crystal to 29.51 Å³ per atom.", "Band gap (PBE0): 5.87 eV, indirect, from Γ to the zone-boundary point k = (0, 0.5, 0). The least direct gap is 5.91 eV, at the zone-boundary point k = (0, 0.5, 0). On this structure r²SCAN's gap is 4.21 eV, and its least direct gap is 4.25 eV. Here k is in the reciprocal axes of the conventional cell."], "on_the_method": {"caveats": ["Its layers, chains or molecules are all but unbound in this functional, so its volume probably depends on where the relaxation stopped."]}}, "run_times": {"this_calculation": ["r²SCAN single point, 3 runs (10 atoms): from 4 s (8 k-points) to 9 s (120 k-points) on 4 vCPUs (AMD EPYC), summing to 21 s.", "r²SCAN relaxation (10 atoms, 36 k-points, 8 steps): 11 s on 4 vCPUs (AMD EPYC).", "r²SCAN relaxation (10 atoms, 144 k-points, 2 steps): 6 s on 16 vCPUs (AMD EPYC).", "PBE0 relaxation, 2 runs (10 atoms): 11 s (8 k-points, 2 steps) and 41 s (12 k-points, 11 steps) on 16 vCPUs (AMD EPYC).", "r²SCAN single point with band energies (10 atoms, 36 k-points, bands at 86 k-points): 6 s on 16 vCPUs (AMD EPYC).", "r²SCAN single point with band energies (10 atoms, 36 k-points, bands at 35 k-points): 9 s on 4 vCPUs (AMD EPYC).", "PBE0 single point with band energies (10 atoms, 20 k-points, bands at 4 k-points): 12 s on 16 vCPUs (AMD EPYC).", "Together these used 23 vCPU-minutes."]}}